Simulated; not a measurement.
{"formula": "MoO3", "space_group": "Pnma", "property": "the gap in a hybrid whose share of exact exchange follows the crystal's screening", "method": {"name": "a dielectric-dependent hybrid, starting from the crystal as relaxed in r²SCAN+rVV10", "program": "dft", "run_in": "DD-r²SCANH with spin–orbit coupling", "in_general": "DD-r²SCANH is r²SCAN with a share 1/ε∞ of exact exchange at every range. Elements beyond Ni bring spin–orbit coupling, except beside some lanthanides. Zero-point motion, narrowing wide gaps by up to 1 eV, is omitted. Allowing for both, over 39 solids (Riemelmoser et al., 2026, Nat. Commun. 17, 8323) its mean error was 0.1 eV for gaps under 4.5 eV and 0.4 above. HSE06 rivals it only below 2 eV. The DFT code gives the permittivity and the levels, and our own scripts find the band edges among them.", "caveats": ["This hybrid has no fitted number, but its authors chose r²SCAN as its base by agreement with measured band gaps, and this crystal may have been among those compared."]}, "values": {"band_gap_by_DD-r²SCANH_in_eV": 3.85, "excess_of_the_least_direct_gap_over_the_band_gap_by_DD-r²SCANH_in_eV": 0.95, "electronic_permittivity_by_r²SCAN": 5.06}, "structure": {"cell": {"a": 13.766, "b": 3.677, "c": 3.907}, "sites": [["Mo", "4c", 0.105, 0.25, 0.0779], ["O", "4c", 0.0889, 0.25, 0.5205], ["O", "4c", 0.2256, 0.25, 0.0345], ["O", "4c", 0.4338, 0.25, 0.4999]], "relaxed_in": "r²SCAN+rVV10", "starting_structure": "a measured one from the Crystallography Open Database"}, "notes_on_the_results": {"notes": ["The DFT code calculated the crystal as relaxed in r²SCAN+rVV10, with no atom moved, in the dielectric-dependent hybrid DD-r²SCANH, which here is r²SCAN with 19.7% exact exchange at every range.", "That share is the inverse of the electronic permittivity, which by perturbation theory in r²SCAN is 5.06, the mean of the principal values 4.15, 5.26 and 5.78.", "Band gap in DD-r²SCANH, with spin–orbit coupling: 3.85 eV, indirect, from the zone-boundary point k = (0, 0.5, 0.5) to Γ. The least direct gap is 4.80 eV, at Γ. Without the coupling the band gap is the same. Here k is in the reciprocal axes of the conventional cell."]}, "run_times": {"this_calculation": ["r²SCAN DFPT permittivity and Born charges with their ground state (16 atoms, 50 k-points, 144-point k-mesh for the field's response in a reduced basis): 2.3 min on 16 vCPUs (AMD EPYC).", "r²SCAN-based global hybrid single point with band energies (16 atoms, 50 k-points, bands at 5 k-points): 1.7 min on 16 vCPUs (Intel Xeon).", "r²SCAN+SOC single point with band energies (16 atoms, 32 k-points, with a search for the band edges over many further k-points): 2.5 min on 16 vCPUs (AMD EPYC).", "r²SCAN-based global hybrid+SOC single point with band energies (16 atoms, 50 k-points, bands at 1 k-point): 4.3 min on 16 vCPUs (AMD EPYC).", "Together these used 2.9 vCPU-hours."]}}